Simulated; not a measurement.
{"formula": "GeBr2F10", "space_group": "P2_1/c", "property": "infrared spectrum", "method": {"name": "r²SCAN+rVV10, from the harmonic vibrations at Γ and the Born charges, with the response to a field in r²SCAN", "program": "dft", "known_error": "In our tests of r²SCAN on 200 measured infrared and Raman lines of 41 crystals, half of the frequencies were within 1.6% and nine in ten within 7%, soft ones worst, but no intensity was compared with a measurement."}, "notes": ["By symmetry, the optical modes are 18Ag + 18Bg, seen in Raman spectra alone; and 20Au + 19Bu, seen in infrared spectra alone.", "Only a few kinds of bond are examined in naming a mode's motion, so it may also stretch others.", "The lines are at their harmonic, transverse frequencies. Stability away from Γ wasn't calculated. Intensities are areas, averaged over directions and for a mole of the formula as it's written. A relative one has the largest as 100, and is null where symmetry forbids the line. Brackets give the direction of the field that is absorbed. Only the main shares of the kinetic energy are given.", "The remaining notes are on the crystal's structure and ground state.", "The gap of a halide in r²SCAN+rVV10 is typically 25 to 35% too narrow, by our tests."], "caution": "Some of these results are doubtful; see the notes after them.", "values": {"infrared_active_lines": 39, "strongest_line_cm-1": 491, "its_intensity_km_per_mol": 654, "total_intensity_km_per_mol": 3513, "highest_polar_longitudinal_frequency_cm-1": 731, "lines": [{"frequency_cm-1": 36, "symmetry": "Au (∥ b)", "relative_intensity": 0, "raman_active": false, "kinetic_energy": "F 45%, Br 38%, Ge 18%"}, {"frequency_cm-1": 38, "symmetry": "Bg", "relative_intensity": null, "raman_active": true, "kinetic_energy": "F 77%, Br 23%"}, {"frequency_cm-1": 45, "symmetry": "Au (∥ b)", "relative_intensity": 0, "raman_active": false, "kinetic_energy": "F 48%, Ge 26%, Br 25%"}, {"frequency_cm-1": 46, "symmetry": "Ag", "relative_intensity": null, "raman_active": true, "kinetic_energy": "F 76%, Br 24%"}, {"frequency_cm-1": 55, "symmetry": "Bu (⊥ b)", "relative_intensity": 0, "raman_active": false, "kinetic_energy": "F 45%, Br 33%, Ge 22%"}, {"frequency_cm-1": 55, "symmetry": "Ag", "relative_intensity": null, "raman_active": true, "kinetic_energy": "Br 51%, F 49%"}, {"frequency_cm-1": 73, "symmetry": "Bg", "relative_intensity": null, "raman_active": true, "kinetic_energy": "F 53%, Br 47%"}, {"frequency_cm-1": 75, "symmetry": "Bg", "relative_intensity": null, "raman_active": true, "kinetic_energy": "F 67%, Br 33%"}, {"frequency_cm-1": 75, "symmetry": "Ag", "relative_intensity": null, "raman_active": true, "kinetic_energy": "F 60%, Br 40%"}, {"frequency_cm-1": 85, "symmetry": "Bu (⊥ b)", "relative_intensity": 2, "raman_active": false, "kinetic_energy": "F 65%, Ge 20%, Br 15%"}, {"frequency_cm-1": 88, "symmetry": "Ag", "relative_intensity": null, "raman_active": true, "kinetic_energy": "F 76%, Br 24%"}, {"frequency_cm-1": 91, "symmetry": "Bg", "relative_intensity": null, "raman_active": true, "kinetic_energy": "F 68%, Br 32%"}, {"frequency_cm-1": 93, "symmetry": "Au (∥ b)", "relative_intensity": 0, "raman_active": false, "kinetic_energy": "F 66%, Ge 18%, Br 16%"}, {"frequency_cm-1": 103, "symmetry": "Au (∥ b)", "relative_intensity": 0, "raman_active": false, "kinetic_energy": "F 83%"}, {"frequency_cm-1": 108, "symmetry": "Bu (⊥ b)", "relative_intensity": 6, "raman_active": false, "kinetic_energy": "F 83%"}, {"frequency_cm-1": 121, "symmetry": "Bg", "relative_intensity": null, "raman_active": true, "kinetic_energy": "F 93%"}, {"frequency_cm-1": 127, "symmetry": "Ag", "relative_intensity": null, "raman_active": true, "kinetic_energy": "F 97%"}, {"frequency_cm-1": 129, "symmetry": "Bu (⊥ b)", "relative_intensity": 4, "raman_active": false, "kinetic_energy": "F 72%, Br 16%"}, {"frequency_cm-1": 129, "symmetry": "Au (∥ b)", "relative_intensity": 3, "raman_active": false, "kinetic_energy": "F 70%, Br 22%"}, {"frequency_cm-1": 149, "symmetry": "Bu (⊥ b)", "relative_intensity": 4, "raman_active": false, "kinetic_energy": "F 82%"}, {"frequency_cm-1": 150, "symmetry": "Au (∥ b)", "relative_intensity": 2, "raman_active": false, "kinetic_energy": "F 81%"}, {"frequency_cm-1": 151, "symmetry": "Ag", "relative_intensity": null, "raman_active": true, "kinetic_energy": "F 98%"}, {"frequency_cm-1": 152, "symmetry": "Bg", "relative_intensity": null, "raman_active": true, "kinetic_energy": "F 95%"}, {"frequency_cm-1": 170, "symmetry": "Ag", "relative_intensity": null, "raman_active": true, "kinetic_energy": "F 69%, Br 31%"}, {"frequency_cm-1": 172, "symmetry": "Bg", "relative_intensity": null, "raman_active": true, "kinetic_energy": "F 73%, Br 27%"}, {"frequency_cm-1": 176, "symmetry": "Au (∥ b)", "relative_intensity": 0, "raman_active": false, "kinetic_energy": "F 76%, Br 19%"}, {"frequency_cm-1": 181, "symmetry": "Bu (⊥ b)", "relative_intensity": 15, "raman_active": false, "kinetic_energy": "F 78%, Br 17%"}, {"frequency_cm-1": 185, "symmetry": "Au (∥ b)", "relative_intensity": 3, "raman_active": false, "kinetic_energy": "F 60%, Br 32%"}, {"frequency_cm-1": 192, "symmetry": "Bg", "relative_intensity": null, "raman_active": true, "kinetic_energy": "F 67%, Br 33%"}, {"frequency_cm-1": 196, "symmetry": "Bu (⊥ b)", "relative_intensity": 7, "raman_active": false, "kinetic_energy": "F 61%, Br 29%"}, {"frequency_cm-1": 197, "symmetry": "Ag", "relative_intensity": null, "raman_active": true, "kinetic_energy": "F 60%, Br 40%"}, {"frequency_cm-1": 201, "symmetry": "Bu (⊥ b)", "relative_intensity": 13, "raman_active": false, "kinetic_energy": "F 84%"}, {"frequency_cm-1": 203, "symmetry": "Au (∥ b)", "relative_intensity": 0, "raman_active": false, "kinetic_energy": "F 91%"}, {"frequency_cm-1": 221, "symmetry": "Ag", "relative_intensity": null, "raman_active": true, "kinetic_energy": "F 71%, Br 29%"}, {"frequency_cm-1": 224, "symmetry": "Bg", "relative_intensity": null, "raman_active": true, "kinetic_energy": "F 66%, Br 34%"}, {"frequency_cm-1": 225, "symmetry": "Bu (⊥ b)", "relative_intensity": 4, "raman_active": false, "kinetic_energy": "F 77%, Br 21%"}, {"frequency_cm-1": 226, "symmetry": "Au (∥ b)", "relative_intensity": 0, "raman_active": false, "kinetic_energy": "F 77%, Br 23%"}, {"frequency_cm-1": 282, "symmetry": "Au (∥ b)", "relative_intensity": 24, "raman_active": false, "kinetic_energy": "F 72%, Ge 22%"}, {"frequency_cm-1": 286, "symmetry": "Au (∥ b)", "relative_intensity": 2, "raman_active": false, "kinetic_energy": "F 70%, Ge 27%"}, {"frequency_cm-1": 286, "symmetry": "Bu (⊥ b)", "relative_intensity": 20, "raman_active": false, "kinetic_energy": "F 68%, Ge 30%"}, {"frequency_cm-1": 290, "symmetry": "Bg", "relative_intensity": null, "raman_active": true, "kinetic_energy": "F 93%"}, {"frequency_cm-1": 290, "symmetry": "Ag", "relative_intensity": null, "raman_active": true, "kinetic_energy": "F 93%"}, {"frequency_cm-1": 300, "symmetry": "Bu (⊥ b)", "relative_intensity": 19, "raman_active": false, "kinetic_energy": "F 83%"}, {"frequency_cm-1": 305, "symmetry": "Ag", "relative_intensity": null, "raman_active": true, "kinetic_energy": "F 95%"}, {"frequency_cm-1": 306, "symmetry": "Bg", "relative_intensity": null, "raman_active": true, "kinetic_energy": "F 96%"}, {"frequency_cm-1": 313, "symmetry": "Au (∥ b)", "relative_intensity": 7, "raman_active": false, "kinetic_energy": "F 80%, Ge 19%"}, {"frequency_cm-1": 327, "symmetry": "Bu (⊥ b)", "relative_intensity": 17, "raman_active": false, "kinetic_energy": "F 80%, Ge 18%"}, {"frequency_cm-1": 340, "symmetry": "Ag", "relative_intensity": null, "raman_active": true, "kinetic_energy": "F 97%"}, {"frequency_cm-1": 342, "symmetry": "Bg", "relative_intensity": null, "raman_active": true, "kinetic_energy": "F 96%"}, {"frequency_cm-1": 346, "symmetry": "Bu (⊥ b)", "relative_intensity": 14, "raman_active": false, "kinetic_energy": "F 64%, Ge 29%"}, {"frequency_cm-1": 349, "symmetry": "Au (∥ b)", "relative_intensity": 0, "raman_active": false, "kinetic_energy": "F 66%, Ge 28%"}, {"frequency_cm-1": 350, "symmetry": "Ag", "relative_intensity": null, "raman_active": true, "kinetic_energy": "F 97%"}, {"frequency_cm-1": 351, "symmetry": "Bg", "relative_intensity": null, "raman_active": true, "kinetic_energy": "F 97%"}, {"frequency_cm-1": 378, "symmetry": "Au (∥ b)", "relative_intensity": 3, "raman_active": false, "kinetic_energy": "F 76%, Ge 20%"}, {"frequency_cm-1": 380, "symmetry": "Bu (⊥ b)", "relative_intensity": 36, "raman_active": false, "kinetic_energy": "F 77%, Ge 19%"}, {"frequency_cm-1": 407, "symmetry": "Ag", "relative_intensity": null, "raman_active": true, "kinetic_energy": "F 98%", "motion": "stretches Ge–F"}, {"frequency_cm-1": 411, "symmetry": "Bg", "relative_intensity": null, "raman_active": true, "kinetic_energy": "F 98%", "motion": "stretches Ge–F"}, {"frequency_cm-1": 490, "symmetry": "Ag", "relative_intensity": null, "raman_active": true, "kinetic_energy": "F 99%", "motion": "stretches Ge–F"}, {"frequency_cm-1": 491, "symmetry": "Bu (⊥ b)", "relative_intensity": 100, "raman_active": false, "kinetic_energy": "F 82%, Ge 17%", "motion": "stretches Ge–F"}, {"frequency_cm-1": 494, "symmetry": "Au (∥ b)", "relative_intensity": 0, "raman_active": false, "kinetic_energy": "F 82%, Ge 18%", "motion": "stretches Ge–F"}, {"frequency_cm-1": 495, "symmetry": "Bg", "relative_intensity": null, "raman_active": true, "kinetic_energy": "F 98%", "motion": "stretches Ge–F"}, {"frequency_cm-1": 515, "symmetry": "Au (∥ b)", "relative_intensity": 59, "raman_active": false, "kinetic_energy": "F 82%, Ge 16%", "motion": "stretches Ge–F"}, {"frequency_cm-1": 557, "symmetry": "Bu (⊥ b)", "relative_intensity": 81, "raman_active": false, "kinetic_energy": "F 77%, Ge 21%", "motion": "stretches Ge–F"}, {"frequency_cm-1": 628, "symmetry": "Ag", "relative_intensity": null, "raman_active": true, "kinetic_energy": "F 83%, Br 17%", "motion": "stretches Br–F"}, {"frequency_cm-1": 631, "symmetry": "Au (∥ b)", "relative_intensity": 4, "raman_active": false, "kinetic_energy": "F 80%, Br 18%", "motion": "stretches Br–F"}, {"frequency_cm-1": 632, "symmetry": "Bu (⊥ b)", "relative_intensity": 34, "raman_active": false, "kinetic_energy": "F 80%, Br 18%", "motion": "stretches Br–F"}, {"frequency_cm-1": 632, "symmetry": "Bg", "relative_intensity": null, "raman_active": true, "kinetic_energy": "F 81%, Br 19%", "motion": "stretches Br–F"}, {"frequency_cm-1": 638, "symmetry": "Bg", "relative_intensity": null, "raman_active": true, "kinetic_energy": "F 100%", "motion": "stretches Ge–F"}, {"frequency_cm-1": 639, "symmetry": "Ag", "relative_intensity": null, "raman_active": true, "kinetic_energy": "F 98%", "motion": "stretches Ge–F"}, {"frequency_cm-1": 663, "symmetry": "Ag", "relative_intensity": null, "raman_active": true, "kinetic_energy": "F 83%, Br 17%", "motion": "stretches Br–F"}, {"frequency_cm-1": 665, "symmetry": "Bu (⊥ b)", "relative_intensity": 18, "raman_active": false, "kinetic_energy": "F 82%, Br 15%", "motion": "stretches Br–F"}, {"frequency_cm-1": 668, "symmetry": "Au (∥ b)", "relative_intensity": 7, "raman_active": false, "kinetic_energy": "F 82%, Br 15%", "motion": "stretches Br–F"}, {"frequency_cm-1": 671, "symmetry": "Bg", "relative_intensity": null, "raman_active": true, "kinetic_energy": "F 82%, Br 18%", "motion": "stretches Br–F"}, {"frequency_cm-1": 706, "symmetry": "Au (∥ b)", "relative_intensity": 16, "raman_active": false, "kinetic_energy": "F 69%, Ge 31%", "motion": "stretches Ge–F"}, {"frequency_cm-1": 720, "symmetry": "Bu (⊥ b)", "relative_intensity": 11, "raman_active": false, "kinetic_energy": "F 68%, Ge 30%", "motion": "stretches Ge–F"}]}, "structure": {"cell": {"a": 5.045, "b": 12.551, "c": 6.46, "beta": 115.41}, "sites": [["Ge", "2a", 0, 0, 0], ["Br", "4e", 0.317, 0.1374, 0.6628], ["F", "4e", 0.0104, 0.1823, 0.4226], ["F", "4e", -0.0093, 0.0403, 0.7229], ["F", "4e", 0.2873, 0.5979, 0.5358], ["F", "4e", 0.2692, 0.0951, 0.1425], ["F", "4e", 0.4469, 0.7141, 0.9101]], "relaxed_in": "r²SCAN+rVV10", "starting_structure": "a calculated one from the Materials Project"}, "ground_state": {"method": "r²SCAN+rVV10", "program": "dft", "energy_above_hull_meV_per_atom": 0, "magnetic_order": "none"}, "notes_on_the_results": {"notes": ["The second strongest line, at 557 cm⁻¹, is 81% as strong as the strongest, so a small error could make them change places.", "The Born charges, as means over directions and each element's atoms, are 3.91 for Ge, 2.83 for Br and −0.96 for F. A line's dipole needn't follow from the mean Born charges, since their principal values run from 2.85 to 4.68 for Ge, from 1.21 to 3.91 for Br and from −2.50 to −0.19 for F."]}, "run_times": {"this_property": ["r²SCAN+rVV10 finite-difference Γ-point phonons with their ground state (26 atoms, 24 k-points): 2.2 min on 16 vCPUs (AMD EPYC).", "r²SCAN DFPT permittivity and Born charges with their ground state (26 atoms, 24 k-points, further k-points of its own for the field's response): 23 s on 16 vCPUs (AMD EPYC).", "Together these used 42 vCPU-minutes."]}}